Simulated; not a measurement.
{"material": "La₂Sb on AlGaN₂(10-10)", "family": "contacts to nitride semiconductors", "design": {"semiconductor": "AlGaN2", "face": "(10-10)", "contact": "La2Sb"}, "name": "La₂Sb on AlGaN₂(10-10)", "semiconductor": "AlGaN2", "semiconductor_face": "(10-10)", "contact": "La2Sb", "contact_structure": "relaxed from COD 2106121", "contact_space_group": "I4/mmm", "spin": "none, so any magnetic order is left out", "terminating_element": null, "segregated_element": null, "method": "Periodic cells of alternating semiconductor and contact, each with two interfaces and its own orientation of the contact, which takes the strain. The learned potential PET-MAD chose each cell's endings and arrangement. Our DFT code then relaxed all but the semiconductor's middle in r²SCAN (PAW, 480 eV). A barrier joins r²SCAN's Fermi level to the bulk's HSE06 band edges through the electrostatic potential in that middle, with spin–orbit coupling in the valence edge. It is the named face's, and the interface energy is the mean of that face's and the opposite one's. The interface energy is against the bulk semiconductor and the strained contact, whose strain energy is the learned potential's, at the chemical potentials given, which are in the middle of any range that is left free, and against the pure element for any added atoms. That with no reservoir has each cell at the potentials that favour it least, of those that the two crystals allow with the difference between the two mixed elements held as given. A relaxation has settled once its forces are under 0.12 eV/Å and the next step promises under 0.03 eV, or once they are under 0.35 eV/Å and two steps have gained under 0.03 eV.", "check_against_measurements": {"summary": "This method failed its comparison with measurements on such contacts. Against published electron barriers of 13 contacts on GaN and AlN, it was 1.16 eV off (root mean square), though studies of n-type and p-type layers differ by more than that among themselves. Within one study, the difference between two contacts was 1.00 eV off, which is worse than the 0.42 eV of predicting none. AlGaN₂, BN, most compounds and interface energies are unchecked. That comparison came before the search was made to favour stoichiometric faces, and a rerun of most of its cases was still worse than predicting none. The calculated gaps of GaN and AlN are 3.15 and 5.61 eV, against a measured 3.43 (Liu et al., MRS Proceedings) and 6.02 (Physical Review B 82, 075208, 2010). So these values are this method's, and aren't known to be a real contact's.", "properties": {}}, "notes": ["this face is nonpolar, but the ordered crystal's two sides differ, so the barrier is one side's, and is rough, as the potential's slope in the semiconductor's middle is followed in a straight line to the face", "every interface is clean and at 0 K; the search lets the outer 3 to 4 Å of each crystal mix, which for a reactive metal can take up most or all of the contact, as that may be only 11 Å thick", "the search is short and can miss the lowest arrangement, and the barriers have no image lowering or band bending", "the k-mesh is shifted to leave out the zone's centre, so states at a band's very edge aren't sampled; a negative barrier means that the Fermi level lies in the band, and its size is rough", "VASP supplied the band edges' small steps from the k-mesh to the true extrema, and the spin–orbit shift", "the two mixed elements' chemical potentials differ as the energies of formation of AlN and GaN do, or as nearly as the contact allows", "in choosing the cells, any more or less N than a stoichiometric face has was priced at whichever end of the semiconductor's range of chemical potentials favours it least", "AlGaN₂ is an ordered crystal, which stands for the alloy with equal parts"], "caution": "Some of these results are doubtful; see the notes after them.", "electron_barrier_eV": 1.41, "hole_barrier_eV": 2.77, "hse06_band_gap_eV": 4.18, "interface_energy_J_per_m2": 0.24, "interface_energy_with_no_reservoir_J_per_m2": 0.81, "values_are": "means over the cells", "cells_without_a_result": 0, "barrier_standard_error_eV": 0.27, "barrier_standard_error_is": "from the 0.27 eV by which such a contact's cells usually scatter", "chemical_potentials_against_the_elements_eV": {"Al": -2.6, "Ga": -0.65, "N": -0.65, "La": -0.81, "Sb": -1.62}, "cells": [{"contact_face": "(001)", "contact_strains_percent": [3.3, -4.4], "area_angstrom2": 64.1, "formula": "Al32Ga34La28N68Sb12", "electron_barrier_eV": 1.41, "hole_barrier_eV": 2.77, "interface_energy_J_per_m2": 0.24, "rough_electron_barrier_at_the_opposite_face_eV": 1.64, "k_mesh": [4, 4, 1], "largest_force_eV_per_angstrom": 0.107, "relaxation_settled": true, "thickest_mixed_layer_angstrom": 2.0, "contact_atoms": 40, "contact_atoms_over_3.6_angstrom_from_the_semiconductors": 28, "structure_from_the_learned_potential": {"lattice_angstrom": [[-6.291, 0.0, 0.0], [-3.145, -10.195, 0.0], [2.53, -0.981, 43.952]], "species": ["Sb", "Sb", "Sb", "La", "La", "La", "La", "La", "N", "N", "N", "Ga", "N", "Ga", "Al", "N", "N", "Al", "N", "Al", "Al", "N", "N", "N", "N", "N", "Ga", "Ga", "Ga", "Ga", "Al", "N", "Al", "N", "Al", "N", "Al", "N", "Ga", "N", "Ga", "N", "Ga", "N", "Ga", "N", "Al", "N", "Al", "N", "Al", "N", "Al", "N", "Ga", "N", "Ga", "N", "Ga", "N", "Ga", "N", "Al", "N", "Al", "N", "Al", "N", "Al", "N", "Ga", "N", "Ga", "N", "Ga", "N", "Ga", "N", "Al", "N", "Al", "N", "Al", "N", "Al", "N", "Ga", "N", "Ga", "N", "Ga", "N", "Ga", "N", "Al", "N", "Al", "N", "Al", "N", "Al", "N", "Ga", "N", "Ga", "N", "Ga", "N", "Ga", "N", "Al", "Al", "Al", "Al", "N", "N", "N", "N", "N", "N", "N", "N", "Ga", "Ga", "Ga", "Ga", "Al", "Al", "Al", "Al", "N", "N", "N", "N", "N", "N", "N", "Ga", "Ga", "Ga", "N", "La", "La", "La", "La", "La", "Ga", "Sb", "Sb", "Sb", "La", "La", "La", "La", "La", "La", "Sb", "Sb", "Sb", "La", "La", "La", "La", "La", "La", "Sb", "Sb", "Sb", "La", "La", "La", "La", "La", "La"], "cartesian_positions_angstrom": [[-4.197, -10.16, -15.147], [-4.169, -3.333, -14.62], [-7.341, -6.836, -14.475], [-6.081, -4.527, -12.248], [-2.952, -5.351, -11.967], [-0.438, 0.009, -11.987], [-6.993, -8.071, -10.725], [-3.862, -1.977, -10.673], [-4.573, -4.384, -10.572], [-1.441, -4.53, -10.458], [-8.09, -10.026, -10.455], [-4.08, -7.703, -10.416], [-5.01, -9.478, -10.389], [-0.909, -2.627, -10.391], [-4.682, -5.022, -8.754], [-4.7, -6.953, -8.733], [-1.592, -1.88, -8.718], [-7.827, -5.14, -8.664], [-7.828, -7.03, -8.697], [-1.642, 0.045, -8.633], [-4.828, -0.029, -8.54], [-4.687, -1.899, -8.531], [-6.258, -4.526, -7.764], [-3.113, -4.543, -7.753], [-6.352, -9.595, -7.722], [-3.226, -9.592, -7.706], [-3.108, -7.618, -7.719], [-6.267, -7.623, -7.7], [-6.27, -2.575, -7.686], [-3.117, -2.603, -7.662], [-3.144, -5.094, -5.904], [-3.145, -6.983, -5.917], [-6.283, -5.082, -5.908], [-6.282, -6.974, -5.914], [-3.161, -10.18, -5.882], [-6.3, -1.882, -5.908], [-6.296, -10.181, -5.889], [-3.132, -1.882, -5.901], [-4.718, -7.645, -4.994], [-4.718, -9.611, -4.994], [-7.864, -7.645, -4.994], [-7.864, -9.611, -4.994], [-1.573, -2.548, -4.994], [-1.573, -4.514, -4.994], [-4.718, -2.548, -4.994], [-4.718, -4.514, -4.994], [-1.573, -5.086, -3.178], [-7.864, -6.978, -3.178], [-4.718, -5.086, -3.178], [-4.718, -6.978, -3.178], [-7.864, -10.184, -3.178], [-4.718, -1.881, -3.178], [-4.718, -10.184, -3.178], [-1.573, -1.881, -3.178], [-3.145, -7.645, -2.27], [-3.145, -9.611, -2.27], [-6.291, -7.645, -2.27], [-6.291, -9.611, -2.27], [-6.291, -2.548, -2.27], [-6.291, -4.514, -2.27], [-3.145, -2.548, -2.27], [-3.145, -4.514, -2.27], [-6.291, -5.086, -0.454], [-6.291, -6.978, -0.454], [-3.145, -5.086, -0.454], [-3.145, -6.978, -0.454], [-6.291, -10.184, -0.454], [-3.145, -1.881, -0.454], [-3.145, -10.184, -0.454], [-6.291, -1.881, -0.454], [-7.864, -7.645, 0.454], [-7.864, -9.611, 0.454], [-4.718, -7.645, 0.454], [-4.718, -9.611, 0.454], [-4.718, -2.548, 0.454], [-4.718, -4.514, 0.454], [-1.573, -2.548, 0.454], [-1.573, -4.514, 0.454], [-4.718, -5.086, 2.27], [-4.718, -6.978, 2.27], [-1.573, -5.086, 2.27], [-7.864, -6.978, 2.27], [-4.718, -10.184, 2.27], [-1.573, -1.881, 2.27], [-7.864, -10.184, 2.27], [-4.718, -1.881, 2.27], [-6.291, -7.645, 3.178], [-6.291, -9.611, 3.178], [-3.145, -7.645, 3.178], [-3.145, -9.611, 3.178], [-3.145, -2.548, 3.178], [-3.145, -4.514, 3.178], [-6.291, -2.548, 3.178], [-6.291, -4.514, 3.178], [-3.145, -5.086, 4.994], [-3.145, -6.978, 4.994], [-6.291, -5.086, 4.994], [-6.291, -6.978, 4.994], [-3.145, -10.184, 4.994], [-6.291, -1.881, 4.994], [-6.291, -10.184, 4.994], [-3.145, -1.881, 4.994], [-4.719, -7.641, 5.894], [-4.718, -9.606, 5.904], [-7.863, -7.642, 5.895], [-7.864, -9.605, 5.902], [-1.572, -2.543, 5.899], [-1.573, -4.509, 5.903], [-4.717, -2.547, 5.893], [-4.72, -4.512, 5.907], [-4.716, 0.003, 7.695], [-1.568, 0.007, 7.7], [-7.864, -5.081, 7.699], [-4.722, -5.08, 7.708], [-4.712, -1.889, 7.717], [-4.724, -6.975, 7.733], [-1.567, -1.883, 7.737], [-7.866, -6.977, 7.736], [-6.288, -9.602, 8.608], [-3.144, -9.611, 8.613], [-3.142, -4.505, 8.615], [-6.301, -4.505, 8.624], [-3.153, -7.657, 8.608], [-6.293, -7.645, 8.624], [-3.14, -2.539, 8.64], [-6.282, -2.537, 8.64], [-3.161, -0.02, 10.372], [-3.138, -5.09, 10.382], [-6.251, -0.014, 10.393], [-6.313, -5.071, 10.406], [-6.218, -1.886, 10.459], [-3.159, -1.888, 10.463], [-3.176, -6.993, 10.457], [-6.292, -6.974, 10.493], [-7.858, -9.599, 11.333], [-4.723, -4.576, 11.365], [-4.714, -9.71, 11.377], [-7.89, -7.636, 11.376], [-4.684, -2.573, 11.405], [-4.73, -7.684, 11.41], [-1.595, -4.69, 11.496], [-1.514, -2.355, 12.092], [-3.245, -5.462, 13.354], [-6.298, -5.741, 13.374], [-6.464, -9.616, 13.459], [-3.204, -9.326, 13.546], [-4.758, -2.56, 14.02], [-4.819, -7.602, 15.862], [-1.643, -4.489, 16.091], [-4.808, -0.708, 16.164], [-1.657, -1.217, 16.556], [-4.802, -4.137, 16.712], [-7.95, -7.661, 16.743], [-4.804, -0.934, 19.359], [-1.656, -4.335, 19.345], [-4.806, -7.754, 19.246], [-1.66, -0.93, 19.986], [-4.804, -4.365, 20.077], [-7.951, -7.738, 20.053], [-3.204, -2.656, 22.592], [-6.376, -6.067, 22.617], [-3.265, -9.406, 22.587], [-6.345, -9.403, 22.59], [-6.403, -2.653, 22.592], [-3.231, -6.063, 22.618], [-1.662, -0.938, 25.168], [-4.806, -4.362, 25.159], [-7.955, -7.732, 25.19], [-4.804, -0.936, 25.699], [-1.659, -4.373, 25.937], [-4.808, -7.722, 25.974], [-1.648, -0.956, 28.47], [-4.833, -4.258, 28.436], [-7.972, -7.818, 28.494]]}, "structure_relaxed_in_r2scan": {"lattice_angstrom": [[-6.291, 0.0, 0.0], [-3.145, -10.195, 0.0], [2.823, -0.854, 43.864]], "species": ["Sb", "Sb", "Sb", "La", "La", "La", "La", "La", "N", "N", "N", "Ga", "N", "Ga", "Al", "N", "N", "Al", "N", "Al", "Al", "N", "N", "N", "N", "N", "Ga", "Ga", "Ga", "Ga", "Al", "N", "Al", "N", "Al", "N", "Al", "N", "Ga", "N", "Ga", "N", "Ga", "N", "Ga", "N", "Al", "N", "Al", "N", "Al", "N", "Al", "N", "Ga", "N", "Ga", "N", "Ga", "N", "Ga", "N", "Al", "N", "Al", "N", "Al", "N", "Al", "N", "Ga", "N", "Ga", "N", "Ga", "N", "Ga", "N", "Al", "N", "Al", "N", "Al", "N", "Al", "N", "Ga", "N", "Ga", "N", "Ga", "N", "Ga", "N", "Al", "N", "Al", "N", "Al", "N", "Al", "N", "Ga", "N", "Ga", "N", "Ga", "N", "Ga", "N", "Al", "Al", "Al", "Al", "N", "N", "N", "N", "N", "N", "N", "N", "Ga", "Ga", "Ga", "Ga", "Al", "Al", "Al", "Al", "N", "N", "N", "N", "N", "N", "N", "Ga", "Ga", "Ga", "N", "La", "La", "La", "La", "La", "Ga", "Sb", "Sb", "Sb", "La", "La", "La", "La", "La", "La", "Sb", "Sb", "Sb", "La", "La", "La", "La", "La", "La", "Sb", "Sb", "Sb", "La", "La", "La", "La", "La", "La"], "cartesian_positions_angstrom": [[-4.494, -10.317, -15.092], [-4.442, -3.428, -14.521], [-7.622, -7.056, -14.39], [-6.164, -4.853, -12.073], [-3.046, -5.27, -11.966], [-0.463, 0.084, -11.964], [-7.064, -8.066, -10.771], [-3.912, -2.043, -10.723], [-4.602, -4.368, -10.476], [-1.491, -4.476, -10.408], [-8.04, -10.065, -10.485], [-4.102, -7.612, -10.466], [-4.996, -9.417, -10.385], [-0.853, -2.633, -10.403], [-4.686, -5.018, -8.702], [-4.695, -6.934, -8.697], [-1.581, -1.868, -8.718], [-7.839, -5.124, -8.644], [-7.818, -7.011, -8.672], [-1.637, 0.058, -8.657], [-4.812, -0.036, -8.572], [-4.682, -1.9, -8.523], [-6.27, -4.51, -7.726], [-3.112, -4.528, -7.715], [-6.347, -9.593, -7.718], [-3.212, -9.593, -7.71], [-3.108, -7.621, -7.746], [-6.258, -7.62, -7.716], [-6.275, -2.559, -7.7], [-3.103, -2.587, -7.68], [-3.143, -5.097, -5.906], [-3.145, -6.989, -5.911], [-6.286, -5.084, -5.91], [-6.282, -6.977, -5.901], [-3.158, -10.176, -5.9], [-6.3, -1.879, -5.898], [-6.297, -10.179, -5.905], [-3.132, -1.88, -5.892], [-4.718, -7.645, -4.994], [-4.718, -9.611, -4.994], [-7.864, -7.645, -4.994], [-7.864, -9.611, -4.994], [-1.573, -2.548, -4.994], [-1.573, -4.514, -4.994], [-4.718, -2.548, -4.994], [-4.718, -4.514, -4.994], [-1.573, -5.086, -3.178], [-7.864, -6.978, -3.178], [-4.718, -5.086, -3.178], [-4.718, -6.978, -3.178], [-7.864, -10.184, -3.178], [-4.718, -1.881, -3.178], [-4.718, -10.184, -3.178], [-1.573, -1.881, -3.178], [-3.145, -7.645, -2.27], [-3.145, -9.611, -2.27], [-6.291, -7.645, -2.27], [-6.291, -9.611, -2.27], [-6.291, -2.548, -2.27], [-6.291, -4.514, -2.27], [-3.145, -2.548, -2.27], [-3.145, -4.514, -2.27], [-6.291, -5.086, -0.454], [-6.291, -6.978, -0.454], [-3.145, -5.086, -0.454], [-3.145, -6.978, -0.454], [-6.291, -10.184, -0.454], [-3.145, -1.881, -0.454], [-3.145, -10.184, -0.454], [-6.291, -1.881, -0.454], [-7.864, -7.645, 0.454], [-7.864, -9.611, 0.454], [-4.718, -7.645, 0.454], [-4.718, -9.611, 0.454], [-4.718, -2.548, 0.454], [-4.718, -4.514, 0.454], [-1.573, -2.548, 0.454], [-1.573, -4.514, 0.454], [-4.718, -5.086, 2.27], [-4.718, -6.978, 2.27], [-1.573, -5.086, 2.27], [-7.864, -6.978, 2.27], [-4.718, -10.184, 2.27], [-1.573, -1.881, 2.27], [-7.864, -10.184, 2.27], [-4.718, -1.881, 2.27], [-6.291, -7.645, 3.178], [-6.291, -9.611, 3.178], [-3.145, -7.645, 3.178], [-3.145, -9.611, 3.178], [-3.145, -2.548, 3.178], [-3.145, -4.514, 3.178], [-6.291, -2.548, 3.178], [-6.291, -4.514, 3.178], [-3.145, -5.086, 4.994], [-3.145, -6.978, 4.994], [-6.291, -5.086, 4.994], [-6.291, -6.978, 4.994], [-3.145, -10.184, 4.994], [-6.291, -1.881, 4.994], [-6.291, -10.184, 4.994], [-3.145, -1.881, 4.994], [-4.721, -7.64, 5.904], [-4.718, -9.603, 5.898], [-7.861, -7.641, 5.904], [-7.863, -9.602, 5.897], [-1.572, -2.54, 5.91], [-1.572, -4.504, 5.896], [-4.716, -2.545, 5.902], [-4.719, -4.508, 5.9], [-4.712, 0.011, 7.702], [-1.568, 0.017, 7.707], [-7.863, -5.075, 7.7], [-4.721, -5.074, 7.711], [-4.708, -1.881, 7.712], [-4.728, -6.969, 7.726], [-1.565, -1.875, 7.734], [-7.86, -6.97, 7.727], [-6.285, -9.586, 8.602], [-3.14, -9.601, 8.601], [-3.14, -4.489, 8.602], [-6.3, -4.495, 8.615], [-3.15, -7.647, 8.615], [-6.294, -7.63, 8.654], [-3.139, -2.523, 8.661], [-6.278, -2.527, 8.652], [-3.156, 0.021, 10.391], [-3.138, -5.086, 10.372], [-6.245, 0.008, 10.399], [-6.312, -5.053, 10.409], [-6.204, -1.87, 10.45], [-3.164, -1.855, 10.462], [-3.175, -6.98, 10.422], [-6.295, -6.96, 10.505], [-7.856, -9.579, 11.337], [-4.721, -4.553, 11.354], [-4.701, -9.692, 11.37], [-7.915, -7.598, 11.437], [-4.676, -2.536, 11.448], [-4.712, -7.661, 11.434], [-1.599, -4.668, 11.484], [-1.496, -2.321, 12.094], [-3.305, -5.324, 13.32], [-6.329, -5.82, 13.331], [-6.53, -9.842, 13.518], [-3.206, -9.327, 13.553], [-4.885, -2.55, 14.055], [-4.893, -7.669, 15.835], [-1.704, -4.573, 16.078], [-4.849, -0.766, 16.234], [-1.702, -1.301, 16.468], [-4.871, -4.247, 16.732], [-8.033, -7.711, 16.771], [-4.839, -1.07, 19.364], [-1.685, -4.323, 19.299], [-4.849, -7.768, 19.286], [-1.691, -0.956, 20.022], [-4.828, -4.407, 20.172], [-7.983, -7.796, 20.073], [-3.055, -2.864, 22.633], [-6.555, -6.003, 22.618], [-3.367, -9.368, 22.606], [-6.359, -9.52, 22.586], [-6.392, -2.438, 22.602], [-3.262, -6.256, 22.612], [-1.678, -0.963, 25.176], [-4.826, -4.401, 25.091], [-7.988, -7.768, 25.168], [-4.823, -0.972, 25.668], [-1.67, -4.432, 25.976], [-4.845, -7.722, 26.009], [-1.655, -0.991, 28.51], [-4.779, -4.275, 28.469], [-7.941, -7.859, 28.517]]}}], "notes_on_the_results": {"notes": ["in its cell the two crystals have mixed, so the interface isn't abrupt: the barrier there is that of the mixed layer found, and not of the contact's own crystal and face, and the interface energy includes the heat of that reaction, as far as this thin cell and short search let it go", "the search could add or remove atoms at the chemical potentials given, as if from a reservoir, and the interface energy includes what that gained; had the two crystals been their only source, with pure elements left over or the alloy's proportions shifted, the same cells would give 0.81 J/m², or less if those elements reacted in turn"]}, "run_times": ["structure search with the learned potential PET-MAD (174 atoms): 613 s on 16 vCPUs (AMD EPYC).", "r²SCAN relaxation in our DFT code (174 atoms): 537 s on 16 vCPUs (Intel Xeon).", "r²SCAN single point in our DFT code (174 atoms): 1,607 s on 16 vCPUs (Intel Xeon)."]}